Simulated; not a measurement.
{"formula": "Y2RuGeSi", "space_group": "C2/m", "property": "Bader charges", "method": {"name": "r²SCAN, with Bader's analysis of the density", "program": "our DFT code", "known_error": "In our tests on over 100 crystals, our DFT code's and VASP's mean charges of an element differed by 0.01 e in the median, and by about 0.3 e at most, in perchlorates, where our DFT code's match a calculation with all the electrons."}, "notes": ["A Bader charge is not an oxidation state: in a salt it's usually smaller, and in an alloy it also counts how the atoms share the space.", "Our own script averages the atoms' charges, and gives any maximum of the density on a bond between two like atoms of a non-metal or metalloid to those atoms.", "Electrons between the atoms, as in an electride, count as an atom's unless the density has a maximum there."], "caution": "The crystal's structure or ground state is in some doubt; see the notes after the results.", "values": {"mean_charges_e": {"Y": 1.61, "Ru": -1.32, "Ge": -1.57, "Si": -0.33}, "mean_basin_volumes_Å3": {"Y": 16.1, "Ru": 22.6, "Ge": 28.2, "Si": 17.5}}, "structure": {"cell": {"a": 10.695, "b": 4.209, "c": 10.174, "beta": 118.48}, "sites": [["Y", "4i", 0.0032, 0, 0.1718], ["Y", "4i", 0.1855, 0, 0.6119], ["Ru", "4i", 0.2674, 0, 0.1218], ["Ge", "4i", 0.4892, 0, 0.6255], ["Si", "4i", 0.3508, 0, 0.9373]], "relaxed_in": "r²SCAN", "starting_structure": "a calculated one from the Open Quantum Materials Database"}, "ground_state": {"method": "r²SCAN", "program": "our DFT code", "energy_above_hull_meV_per_atom": 25, "magnetic_order": "ferromagnetic", "kind_of_order_is_decided_in_this_method": false}, "notes_on_the_results": {"notes": ["The remaining notes are on the crystal's structure and ground state.", "The magnetic order is undecided, since a rougher run with opposed spins, which are slight within the atomic spheres, ended near or below parallel spins and wasn't followed up. DFT often gives a metal weak moments that the real one lacks, so this one's may not be real."]}, "run_times": {"this_property": ["Our DFT code, r²SCAN single point with Bader charges (10 atoms, 480 k-points, spin-polarised): 52 s on 16 vCPUs (AMD EPYC)."]}}